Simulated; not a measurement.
{"formula": "Zr2CoPt", "space_group": "Pmc2_1", "property": "magnetic moments under pressure", "method": {"name": "r²SCAN, from cells of slightly less and more volume with the shape and atoms relaxed, at 0 K", "program": "dft", "known_error": "In our tests of r²SCAN on three strongly magnetic metals, the net moment's fall with pressure was within 12% of the measured one in two of them, but three times too small in YFe₂, and in 29 crystals whose d ln m/d ln V was 1 or more, another meta-GGA found no magnetic order in half, and typically differed by a factor of two in the rest."}, "notes": ["The values leave out spin–orbit coupling.", "The remaining notes are on the crystal's structure and ground state.", "r²SCAN puts the magnetic metals Cr, Fe and Co too low in energy beside many of their compounds, so one that has been made can seem unstable, most of all where that element is among its competing phases.", "r²SCAN can give a metal moments that are too large, or that the real one lacks, and can choose the wrong order."], "values": {"log_moment_slope_with_log_volume": 3.98, "hydrostatic_bulk_modulus_GPa": 149}, "structure": {"cell": {"a": 4.268, "b": 5.363, "c": 6.229}, "sites": [["Zr", "2a", 0, 0.1265, 0], ["Zr", "2b", 0.5, 0.3988, 0.3507], ["Co", "2a", 0, 0.4222, 0.627], ["Pt", "2b", 0.5, 0.102, 0.7132]], "relaxed_in": "r²SCAN", "starting_structure": "a calculated one, made by putting other elements into a structure from the Materials Project or the Crystallography Open Database and relaxing it with the learned potential PET-OMat"}, "ground_state": {"method": "r²SCAN", "program": "dft", "energy_above_hull_meV_per_atom": 73, "magnetic_order": "antiferromagnetic"}, "notes_on_the_results": {"notes": ["With 2% less and more volume (steps of 0.02 in ln V), and the shape and atoms relaxed, in the same magnetic order, the pressure changes by +3.09 and −2.85 GPa, which is a bulk modulus of 149 GPa. Each 1% of volume changes a by 0.25%, b by 0.16% and c by 0.59%.", "The integral of the spin density's size, which is 0.36 μB per atom, changes by −8.18% when squeezed and by +7.73% when stretched, so d ln m/d ln V is 3.98."]}, "run_times": {"this_property": ["r²SCAN relaxation in a fixed cell, 6 runs (16 atoms, 288 k-points, spin-polarised): from 59 s (1 step) to 2.9 min (4 steps) on 16 vCPUs (AMD EPYC), summing to 13 min."]}}